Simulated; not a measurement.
{"material": "amorphous SiO₂/largely crystalline HfO₂ with an oxide layer of 50% Bi and 50% La", "family": "dipole layers between amorphous silica and largely crystalline hafnia", "design": {"dopant": "La", "codopant": "Bi", "share": 50}, "added_cations_1e14_per_cm2": {"Bi": 3.63, "La": 3.63}, "method": "Learned potentials made this structure. NEP89 quenched the two films, and PET-MAD relaxed them, and then, with every mass set to 25 u, melted the middle of the stack at 5000 K, held it at 3200 K for 4.5 ps, cooled it to 1400 K in 9 ps and then to 100 K, and relaxed it. r²SCAN at 500 eV (PAW, Γ point, dipole correction) then relaxed it for up to 12 steps, towards 0.12 eV/Å. Atoms tagged 0 stayed where the potentials put them, and those tagged 2 moved as one body. The undoped stacks' and crystalline oxides' values were calculated beforehand in the DFT code, with the same PAW files. A threshold shift is the vacuum step of a blank, which is the same stack with a layer of HfO₂, less this stack's.", "check_against_measurements": "This method missed its check: for six elements, differences between mean shifts were 0.32 V off, where 0.25 was allowed and predicting no change gives 0.44. That supports a large change's direction, and not its size. The other quantities are unchecked. No measured shift was compared for Bi.", "limits": "There is no silicon channel, gate metal or fixed charge, and the layer was put at the interface by hand. The potentials have no explicit long-range electrostatics. PET-MAD's energies favour large dipoles more than r²SCAN's do, so it probably exaggerates differences between layers. The slab's free faces can set its gap. The melt's height is fixed by an assumed volume for each oxide, which the added thickness mostly repeats.", "note": "This is one small glass. Its step scatters from glass to glass by 0.6 to 1.2 V, depending on the layer, so only the mean of many is a prediction. A state's shares are as the DFT code divides it among the atoms, and another division would give other shares.", "zero_of_the_shifts": "The blank only adds HfO₂ to HfO₂, which should shift nothing, yet its vacuum step lies 0.26 ± 0.05 V from that of the stack with no layer, for an unknown cause. So the zero of these shifts is unsure by about that much, and those from the blank were mostly more negative than the measured ones.", "threshold_shift_of_all_cells_V": {"mean": -0.727, "standard_error": 0.077, "cells": 128, "mean_from_the_stack_with_no_layer": -0.463}, "r2SCAN": {"vacuum_step_hafnia_less_silica_eV": -1.18, "slab_gap_eV": 3.529, "highest_filled_state_shares": {"O": 0.8, "Si": 0.0, "Hf": 0.03, "Bi": 0.16, "La": 0.0}, "lowest_empty_state_shares": {"O": 0.43, "Si": 0.03, "Hf": 0.01, "Bi": 0.43, "La": 0.1}, "threshold_shift_V": -0.11, "largest_force_left_eV_per_angstrom": 0.144, "dopants": {"Bi": {"effective_coordination_number": 4.19, "oxygen_bond_angstrom": 2.223, "share_of_its_oxygens_on_Si": 0.47, "share_of_its_oxygens_on_Hf": 0.6}, "La": {"effective_coordination_number": 5.42, "oxygen_bond_angstrom": 2.441, "share_of_its_oxygens_on_Si": 0.43, "share_of_its_oxygens_on_Hf": 0.52}}, "Si_O_Si_bridges": 41, "oxygens_on_one_Si": 14, "O_O_bonds": 0}, "structure_from_the_learned_potentials": {"cell_angstrom": [10.5, 10.5, 30.0], "elements": "O Si O Si O O O Si Si Si Si O O O O O O O Si O O O O O O O O Si Si O O O Si Si Si Si O O O O O Si O Si Si O O Si O O O Si Si Si O O Si O O O O O O O O O O Si Si O O Si O O O Hf Hf O O O O Hf Hf O O Hf O O O Hf Hf O Hf O O O O O O Hf Hf Hf O Hf Hf O O O O O O O O O Hf Hf Hf O O O O Hf Hf O O O Hf O O Hf O Hf Hf O Hf O O O O Hf O O O O Bi La O O O O Bi La O O La O Bi O O Bi O La O O", "tags": "00011100100010000111001100100010110000110000111000011111110011111011111012211122112222122111112111222211121111111112222122222211112121212212222211111111111111111111", "positions_angstrom": [[5.39, 8.342, 6.007], [2.246, 3.444, 6.091], [2.34, 6.485, 8.075], [3.582, 8.844, 11.134], [9.114, 5.012, 10.835], [5.098, 7.398, 14.416], [1.194, 2.421, 5.373], [0.856, 8.887, 6.589], [8.939, 3.991, 9.579], [4.861, 2.137, 6.705], [2.404, 6.354, 6.446], [0.125, 1.775, 7.698], [9.626, 9.373, 10.618], [1.341, 10.381, 6.152], [5.27, 7.155, 8.322], [6.27, 3.005, 6.717], [5.158, 4.375, 8.566], [3.508, 3.668, 10.369], [1.954, 0.962, 11.313], [8.764, 4.992, 17.2], [3.773, 2.955, 5.798], [7.704, 4.504, 8.601], [7.329, 0.224, 10.371], [3.399, 4.526, 12.991], [3.962, 6.274, 6.077], [1.108, 8.76, 8.187], [2.528, 8.005, 10.248], [6.443, 4.4, 7.57], [5.823, 9.786, 6.62], [7.312, 9.922, 6.032], [3.201, 10.438, 10.991], [1.628, 7.661, 5.851], [7.904, 1.186, 13.68], [7.265, 1.772, 10.753], [0.986, 2.712, 8.678], [5.941, 8.342, 9.178], [6.418, 5.698, 6.578], [5.719, 9.681, 8.249], [1.052, 0.204, 12.435], [10.328, 6.441, 12.51], [4.353, 1.982, 8.256], [0.433, 1.247, 6.195], [5.031, 0.62, 6.147], [8.786, 10.09, 6.584], [8.402, 6.388, 16.44], [5.068, 8.548, 10.548], [3.371, 8.314, 12.656], [1.553, 7.498, 9.088], [9.752, 8.802, 6.321], [9.444, 0.815, 5.732], [1.853, 4.984, 5.756], [2.657, 3.805, 11.753], [0.107, 5.686, 11.099], [3.546, 7.918, 14.254], [9.215, 6.543, 15.051], [2.47, 2.245, 12.229], [5.871, 6.049, 14.889], [5.847, 2.483, 10.376], [0.121, 3.906, 9.325], [8.699, 10.322, 8.2], [7.516, 8.268, 9.484], [7.48, 2.043, 12.328], [9.031, 2.063, 14.459], [0.397, 6.671, 9.858], [1.461, 1.707, 9.918], [2.088, 3.343, 7.69], [1.282, 4.61, 11.47], [8.396, 9.673, 9.677], [4.68, 3.088, 9.421], [8.498, 2.506, 9.988], [6.424, 1.201, 14.439], [5.295, 6.881, 6.72], [0.093, 9.404, 15.258], [7.765, 0.632, 24.623], [7.437, 9.382, 22.81], [4.964, 5.915, 20.526], [7.367, 0.639, 19.563], [6.152, 6.204, 18.903], [10.206, 0.637, 24.572], [4.908, 9.388, 22.613], [3.484, 0.632, 20.675], [1.985, 4.078, 19.014], [1.074, 4.132, 23.098], [2.514, 4.131, 24.625], [4.955, 7.636, 24.572], [8.91, 5.882, 24.198], [5.987, 4.089, 20.937], [7.765, 4.132, 24.627], [2.187, 2.382, 22.81], [9.839, 2.538, 20.482], [7.286, 7.854, 19.162], [0.584, 9.167, 18.66], [2.533, 4.691, 15.261], [5.995, 0.602, 21.031], [2.515, 0.631, 24.624], [8.653, 7.704, 17.39], [6.103, 7.73, 20.972], [0.814, 0.546, 20.711], [7.437, 2.383, 22.811], [3.659, 5.881, 24.199], [3.66, 9.38, 24.198], [6.324, 4.133, 23.1], [8.875, 4.354, 20.262], [10.17, 5.914, 20.544], [10.044, 9.33, 20.502], [2.187, 9.382, 22.81], [0.863, 4.099, 20.973], [0.9, 5.873, 18.991], [2.514, 4.888, 17.242], [6.048, 9.476, 18.988], [8.809, 7.434, 20.371], [3.603, 4.406, 20.179], [3.113, 2.308, 18.84], [5.867, 2.034, 18.96], [4.57, 2.381, 20.431], [1.073, 0.632, 23.099], [8.911, 2.382, 24.2], [10.206, 4.137, 24.569], [10.16, 2.389, 22.614], [0.777, 7.717, 21.016], [7.765, 7.632, 24.624], [1.074, 7.632, 23.096], [8.91, 9.382, 24.199], [2.514, 7.63, 24.622], [10.158, 9.391, 22.613], [10.158, 5.891, 22.613], [4.536, 9.405, 20.385], [6.735, 5.184, 13.82], [8.509, 2.212, 18.892], [9.805, 9.651, 17.027], [2.187, 5.88, 22.81], [1.956, 0.664, 19.005], [6.324, 7.632, 23.098], [3.243, 9.656, 18.66], [6.324, 0.631, 23.098], [0.565, 2.621, 18.857], [7.437, 5.881, 22.812], [10.206, 7.637, 24.569], [3.676, 7.465, 20.044], [3.66, 2.381, 24.2], [4.909, 2.388, 22.616], [4.955, 4.136, 24.571], [4.955, 0.634, 24.57], [4.908, 5.891, 22.615], [9.349, 4.873, 13.786], [2.308, 7.574, 18.18], [6.793, 6.453, 16.162], [3.218, 9.29, 15.072], [0.774, 0.72, 17.081], [8.314, 10.184, 13.371], [7.15, 4.017, 18.62], [9.541, 2.665, 16.622], [8.81, 0.72, 20.941], [3.284, 2.702, 15.079], [1.87, 0.579, 14.818], [2.588, 6.714, 14.82], [6.198, 1.027, 16.502], [7.031, 2.918, 16.575], [4.731, 4.935, 15.341], [5.105, 3.348, 13.898], [8.593, 9.577, 19.048], [10.008, 8.897, 12.834], [0.586, 4.172, 15.002], [8.246, 0.392, 16.79]]}, "structure_after_r2SCAN": {"cell_angstrom": [10.5, 10.5, 30.0], "elements": "O Si O Si O O O Si Si Si Si O O O O O O O Si O O O O O O O O Si Si O O O Si Si Si Si O O O O O Si O Si Si O O Si O O O Si Si Si O O Si O O O O O O O O O O Si Si O O Si O O O Hf Hf O O O O Hf Hf O O Hf O O O Hf Hf O Hf O O O O O O Hf Hf Hf O Hf Hf O O O O O O O O O Hf Hf Hf O O O O Hf Hf O O O Hf O O Hf O Hf Hf O Hf O O O O Hf O O O O Bi La O O O O Bi La O O La O Bi O O Bi O La O O", "tags": "00011100100010000111001100100010110000110000111000011111110011111011111012211122112222122111112111222211121111111112222122222211112121212212222211111111111111111111", "positions_angstrom": [[5.39, 8.342, 6.007], [2.246, 3.444, 6.091], [2.34, 6.485, 8.075], [3.57, 8.959, 11.066], [9.098, 4.967, 10.83], [5.311, 7.87, 14.241], [1.194, 2.421, 5.373], [0.856, 8.887, 6.589], [8.946, 3.97, 9.542], [4.861, 2.137, 6.705], [2.404, 6.354, 6.446], [0.125, 1.775, 7.698], [9.624, 9.403, 10.634], [1.341, 10.381, 6.152], [5.27, 7.155, 8.322], [6.27, 3.005, 6.717], [5.158, 4.375, 8.566], [3.502, 3.672, 10.333], [1.998, 1.041, 11.275], [9.18, 5.722, 16.967], [3.773, 2.955, 5.798], [7.704, 4.504, 8.601], [7.324, 0.228, 10.382], [3.433, 4.705, 12.845], [3.962, 6.274, 6.077], [1.108, 8.76, 8.187], [2.486, 8.03, 10.29], [6.443, 4.4, 7.57], [5.823, 9.786, 6.62], [7.312, 9.922, 6.032], [3.226, 10.549, 10.835], [1.628, 7.661, 5.851], [8.11, 1.521, 13.631], [7.324, 1.794, 10.68], [0.986, 2.712, 8.678], [5.941, 8.342, 9.178], [6.418, 5.698, 6.578], [5.719, 9.681, 8.249], [1.127, 0.283, 12.396], [10.285, 6.611, 12.324], [4.353, 1.982, 8.256], [0.433, 1.247, 6.195], [5.031, 0.62, 6.147], [8.786, 10.09, 6.584], [8.69, 7.079, 16.218], [5.045, 8.569, 10.525], [3.4, 8.679, 12.647], [1.553, 7.498, 9.088], [9.752, 8.802, 6.321], [9.444, 0.815, 5.732], [1.853, 4.984, 5.756], [2.651, 3.899, 11.702], [0.074, 5.705, 11.005], [3.722, 8.272, 14.198], [9.482, 7.197, 14.803], [2.494, 2.335, 12.22], [6.211, 6.56, 14.575], [5.872, 2.495, 10.377], [0.121, 3.906, 9.325], [8.699, 10.322, 8.2], [7.514, 8.276, 9.488], [7.722, 2.215, 12.181], [9.314, 2.344, 14.324], [0.352, 6.653, 9.744], [1.453, 1.757, 9.919], [2.088, 3.343, 7.69], [1.264, 4.678, 11.434], [8.398, 9.679, 9.683], [4.693, 3.084, 9.415], [8.514, 2.452, 9.794], [6.633, 1.804, 14.35], [5.295, 6.881, 6.72], [0.31, 9.848, 15.188], [8.152, 1.414, 24.386], [7.824, 10.164, 22.572], [5.34, 6.68, 20.287], [7.816, 1.409, 19.277], [6.531, 6.982, 18.67], [10.593, 1.419, 24.335], [5.296, 10.171, 22.376], [3.884, 1.388, 20.443], [2.411, 4.816, 18.794], [1.462, 4.914, 22.861], [2.901, 4.913, 24.388], [5.343, 8.419, 24.334], [9.298, 6.665, 23.961], [6.382, 4.859, 20.71], [8.152, 4.914, 24.39], [2.575, 3.164, 22.573], [10.233, 3.347, 20.247], [7.654, 8.606, 18.993], [0.941, 9.89, 18.413], [2.874, 5.024, 15.091], [6.416, 1.4, 20.773], [2.902, 1.414, 24.387], [8.853, 8.42, 17.137], [6.485, 8.509, 20.75], [1.253, 1.254, 20.539], [7.824, 3.166, 22.574], [4.047, 6.664, 23.962], [4.048, 10.163, 23.961], [6.712, 4.916, 22.862], [9.307, 5.158, 20.019], [10.627, 6.687, 20.289], [10.469, 10.063, 20.29], [2.574, 10.164, 22.573], [1.273, 4.874, 20.733], [1.384, 6.643, 18.724], [3.044, 5.432, 17.02], [6.431, 10.241, 18.751], [9.228, 8.153, 20.136], [4.006, 5.171, 19.962], [3.561, 3.057, 18.649], [6.28, 2.807, 18.708], [5.013, 3.152, 20.215], [1.461, 1.415, 22.862], [9.298, 3.165, 23.963], [10.593, 4.92, 24.332], [10.547, 3.172, 22.377], [1.194, 8.482, 20.791], [8.153, 8.414, 24.387], [1.462, 8.415, 22.859], [9.298, 10.164, 23.962], [2.902, 8.413, 24.385], [10.546, 10.174, 22.376], [10.546, 6.673, 22.376], [4.937, 10.155, 20.133], [7.213, 6.008, 13.417], [8.901, 3.051, 18.668], [10.035, 10.352, 16.91], [2.574, 6.663, 22.573], [2.391, 1.442, 18.875], [6.712, 8.415, 22.861], [3.625, 10.435, 18.4], [6.711, 1.414, 22.861], [1.019, 3.293, 18.658], [7.825, 6.664, 22.575], [10.593, 8.42, 24.332], [4.1, 8.232, 19.727], [4.047, 3.164, 23.963], [5.297, 3.17, 22.379], [5.342, 4.919, 24.334], [5.343, 1.416, 24.333], [5.296, 6.673, 22.378], [9.281, 5.365, 13.73], [2.732, 8.372, 17.774], [7.088, 6.924, 15.9], [3.351, 9.528, 15.17], [0.977, 1.394, 16.771], [8.353, 10.459, 13.496], [7.542, 4.798, 18.31], [9.932, 3.286, 16.386], [9.241, 1.515, 20.66], [3.82, 3.003, 14.919], [2.04, 0.936, 14.667], [2.834, 7.005, 14.676], [6.35, 1.878, 16.452], [7.382, 3.682, 16.314], [5.167, 5.322, 14.87], [5.318, 3.63, 13.544], [8.988, 10.269, 18.897], [9.994, 9.089, 12.904], [1.01, 4.443, 14.983], [8.387, 1.105, 16.874]]}, "run_times": ["melt and quench of 2 cells with the learned potential PET-MAD, 64 runs (164 atoms): 2,328 to 7,603 s each on 4 vCPUs (AMD EPYC, Intel Xeon).", "r²SCAN relaxation, 128 runs (164 atoms): 131 to 1,027 s each on 16 vCPUs (AMD EPYC, Intel Xeon).", "HSE06 single point, 4 runs (164 atoms): 417 to 1,067 s each on 16 vCPUs (AMD EPYC, Intel Xeon)."]}